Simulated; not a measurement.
{"formula": "Li4Y5Tl4", "space_group": "I4/m", "property": "plasma frequency and Fermi velocity", "method": {"name": "r²SCAN", "program": "The DFT code and BoltzTraP2 26.3.1", "known_error": "In our tests on 28 metals, its plasma frequencies missed the measured ones by 13% in the median and were mostly too high, most of all in the magnets Fe and FeSn, at 1.7 and 2.6 times the measured."}, "notes": ["BoltzTraP2 interpolated the bands from 91 irreducible k-points. The sums over the Fermi surface are at 300 K, without spin–orbit coupling. The plasma frequency is Drude's, unscreened. All electrons are taken to have one mean free path λ, which isn't calculated. Correlations that make electrons heavier are left out.", "These are the figures of the magnetic order that is given, and can change much with that order.", "The remaining notes are on the crystal's structure and ground state.", "r²SCAN can give a metal moments that are too large, or that the real one lacks, and can choose the wrong order."], "caution": "Some of these results are doubtful; see the notes after them.", "structure": {"cell": {"a": 12.833, "c": 3.976}, "sites": [["Li", "8h", 0.0957, 0.4193, 0], ["Y", "2a", 0, 0, 0], ["Y", "8h", 0.2874, 0.6264, 0], ["Tl", "8h", 0.0651, 0.7499, 0]], "relaxed_in": "r²SCAN", "starting_structure": "a calculated one from the Alexandria database"}, "values": {"plasma_frequency_eV": 2.68, "rms_fermi_velocity_1e5_m_per_s": 4.56, "resistivity_times_mean_free_path_1e-16_ohm_m2": 34.3, "lowest_plasma_frequency_eV": 1.01, "highest_plasma_frequency_eV": 4.41, "resistivity_times_mean_free_path_along_best_axis_1e-16_ohm_m2": 13.2, "resistivity_times_mean_free_path_along_worst_axis_1e-16_ohm_m2": 169, "spin_polarisation_of_current_percent": 10}, "ground_state": {"method": "r²SCAN", "program": "dft", "energy_above_hull_meV_per_atom": 9, "magnetic_order": "ferromagnetic"}, "notes_on_the_results": {"notes": ["The plasma frequency is 1.01 eV in the ab plane and 4.41 along c, with a root mean square of 2.68.", "The resistivity times λ is 169 × 10⁻¹⁶ Ω m² in the ab plane and 13.2 along c, with a harmonic mean of 34.3.", "The mean plasma frequency is 1.98 eV for the majority spin and 1.80 eV for the minority spin, which add in squares. In these sums the two spins have 0.27 and 0.07 states per eV and atom, with root-mean-square velocities of 3.77 and 6.84 × 10⁵ m/s. With one relaxation time, the current's spin polarisation is 10%, in favour of the majority spin.", "Its free electrons move almost only along one direction. Such a metal often opens a gap by a Peierls distortion, which needs a larger cell or less symmetry than the relaxation allows."]}, "run_times": {"this_property": ["r²SCAN single point with band energies, 3 runs (13 atoms, 320 k-points, spin-polarised): from 15 s (bands at 53 k-points) to 37 s (bands at 320 k-points) on 16 vCPUs (AMD EPYC), summing to 67 s.", "BoltzTraP2, band interpolation and Boltzmann transport, 2 runs (13 atoms): 3 s (18 bands, 53 irreducible k-points) and 4 s (17 bands, 91 irreducible k-points) on 4 vCPUs (AMD EPYC).", "Together these used 18 vCPU-minutes."]}}